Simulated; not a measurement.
{"title": "Be in place of Ga, by its depth in GaN(10-10)", "sort": "surface segregation", "process": "epitaxy on GaN from the vapour, or its doping, pretreatment or contamination", "equation": "Be (deep) + Ga (shallow) → Be (shallow) + Ga (deep)", "surface": "GaN(10-10): the unreconstructed m-plane. It is clean.", "series": [{"series": "surface segregation, as the dopant changes (its sublattice: cation sites; crystal: GaN; face: (10-10); cover: none)", "what_changes": "the dopant", "here": "Be"}, {"series": "surface segregation, as the face changes (dopant: Be; its sublattice: cation sites; crystal: GaN; cover: none)", "what_changes": "the face", "here": "(10-10)"}, {"series": "surface segregation, as the crystal changes (dopant: Be; its sublattice: cation sites; face: (10-10); cover: none)", "what_changes": "the crystal", "here": "GaN"}], "method": {"slab": "The slab has 10 atomic layers, and was built at the bulk's r²SCAN+rVV10 lattice constants. Its lowest two layers are held, as is the underside's ending of H. The top's reconstruction and cover were chosen, and weren't tested against others. The dopant was relaxed from the lattice's sites. No other form, such as an interstitial, was searched for. For this record DFT relaxed all but the 48 held atoms of the slab's 176 (BeGa₇₉N₈₀H₁₆), in a periodic cell of 12.71 by 10.35 Å at 90° (1.32 nm²) that is 25 Å high.", "dft": "Plane-wave PAW DFT in our DFT code, with a cutoff of 510 eV (around which the plane waves fade out), a 2×2 mesh of k-points shifted from Γ by 0.5 and 0.5 of a step, Gaussian smearing of 0.02 eV and a dipole correction. Structures were converged on r²SCAN+rVV10's own forces, to 0.03 eV/Å unless a doubt says otherwise, by our optimiser, in which a learned potential only chooses the next point. Each energy is then a single point with a search for lower electronic states, magnetic ones included. The values in HSE06-D3(BJ), rev-vdW-DF2 and RPBE are such single points on r²SCAN+rVV10's structures, and not those methods' own minima or saddles. RPBE has no dispersion term, so can put a state that dispersion binds, as it does a large adsorbed molecule, far too high.", "search": "Each slab was relaxed by DFT from the built lattice, with no search for rebuilt forms, so a lower form may exist."}, "known_errors": ["This sort of step missed our check against measurements. Against 6 measured segregation enthalpies on Si(001) and Ge(001), r²SCAN+rVV10 was off by 0.29 eV on average (53% of their mean size), and too low in 4. On the same structures the error was 0.30 eV (53%) in HSE06-D3(BJ), 0.26 eV (47%) in rev-vdW-DF2, 0.28 eV (51%) in RPBE. Of 9 differences over 0.3 eV between those cases, r²SCAN+rVV10 had the right sign in 8, and was off by 0.39 eV (72%) on average. The references are all one laboratory's, from growth that may not have reached equilibrium, and no compound was checked.", "On our structures, mostly of non-metals, VASP's single points repeated 133 of r²SCAN+rVV10's barriers to 0.008 eV on average (1% of their mean size), and 159 reaction energies to 0.012 eV (1%). A finer k-mesh moved such values by under 0.01 eV on average (under 1%), and by 0.17 eV at most.", "Segregation energies can depend more on the k-mesh than that average, where the dopant gives a carrier. A dopant can also give its carrier to the surface's own states, and its energy then needn't have levelled off by the deep reference's layer.", "Energies are electronic ones, extrapolated to no smearing, with no zero-point, thermal or entropy terms and no spin–orbit coupling. They hold for this slab and coverage, and the slab's size wasn't varied for this case."], "doubts": ["Some of these results are doubtful; see the notes after them."], "values": [{"quantity": "segregation energy to the top atomic layer", "definition": "The neutral slab's energy with the Be atom there, less that with it in the sixth atomic layer, so it's negative where the shallower site is favoured. There is one Be atom to 132 Å² of the face, so neither state is the dilute bulk's. A state whose carrier was spread out was also relaxed from the structure and moments of one in which it's trapped.", "eV": {"r²SCAN+rVV10": -1.57, "HSE06-D3(BJ)": -2.06, "rev-vdW-DF2": -1.2, "RPBE": -1.27}, "agreement": "The slab's 3 methods with dispersion agree on the sign, and span 0.86 eV, or 55% of r²SCAN+rVV10's value. RPBE, without dispersion, has the same sign as r²SCAN+rVV10."}, {"quantity": "segregation energy to the second atomic layer", "definition": "As for the value before, at this site.", "eV": {"r²SCAN+rVV10": -0.35, "HSE06-D3(BJ)": -0.78, "rev-vdW-DF2": -0.19, "RPBE": -0.22}, "agreement": "The slab's 3 methods with dispersion agree on the sign, and span 0.59 eV, or 169% of r²SCAN+rVV10's value. RPBE, without dispersion, has the same sign as r²SCAN+rVV10."}, {"quantity": "segregation energy to the third atomic layer", "definition": "As for the value before, at this site.", "eV": {"r²SCAN+rVV10": -0.38, "HSE06-D3(BJ)": -0.62, "rev-vdW-DF2": -0.29, "RPBE": -0.3}, "agreement": "The slab's 3 methods with dispersion agree on the sign, and span 0.33 eV, or 87% of r²SCAN+rVV10's value. RPBE, without dispersion, has the same sign as r²SCAN+rVV10."}, {"quantity": "segregation energy to the fourth atomic layer", "definition": "As for the value before, at this site.", "eV": {"r²SCAN+rVV10": -0.08, "HSE06-D3(BJ)": -0.32, "rev-vdW-DF2": -0.03, "RPBE": -0.03}, "agreement": "The slab's 3 methods with dispersion agree on the sign, and span 0.29 eV."}], "states": {"about": "All of these are r²SCAN+rVV10's, unless a key names another method. An atom's number is its place in the cell, and a bonded neighbour is any atom within about 1.3 times the sum of the covalent radii, which at a saddle can be a mere contact. Atoms' moments are Hirshfeld's. A slab's gap and edges are those of the whole thin slab at its k-points, surface states and underside included, so they aren't the material's own. Those points omit Γ, so they can overstate even the slab's gap, and serve only to compare states. The dipole is the whole cell's, and is positive where its positive end is on top.", "each": [{"state": "Be in the top atomic layer", "formula": "BeGa₇₉N₈₀H₁₆", "forms_relaxed_by_dft": 1, "bonded_neighbours_Å": {"Be2": "N23 1.68, N22 1.68, N6 1.68"}, "bader_charges_e": {"Be2": 1.73}, "moments_muB": {"cell": 1.0, "N6": 0.74}, "gap_eV": {"r²SCAN+rVV10": 0.98, "HSE06-D3(BJ)": 1.92}, "band_edges_from_the_vacuum_eV": {"r²SCAN+rVV10": {"highest_filled": -5.88, "lowest_empty": -4.89}, "HSE06-D3(BJ)": {"highest_filled": -6.28, "lowest_empty": -4.36}}, "dipole_e_Å": 0.19, "positions_Å": "Be2 4.77 2.62 18.92; N6 4.77 4.29 19.07; N22 3.29 1.94 18.51; N23 6.24 1.94 18.51"}, {"state": "Be in the second atomic layer", "formula": "BeGa₇₉N₈₀H₁₆", "forms_relaxed_by_dft": 1, "bonded_neighbours_Å": {"Be18": "N13 1.68, N14 1.75, N22 1.77, N46 1.91"}, "bader_charges_e": {"Be18": 1.73}, "moments_muB": {"cell": 1.0, "N14": 0.69, "N46": 0.11}, "gap_eV": {"r²SCAN+rVV10": 0.56, "HSE06-D3(BJ)": 1.42}, "band_edges_from_the_vacuum_eV": {"r²SCAN+rVV10": {"highest_filled": -5.55, "lowest_empty": -5.0}, "HSE06-D3(BJ)": {"highest_filled": -5.91, "lowest_empty": -4.48}}, "dipole_e_Å": 0.25, "positions_Å": "N13 1.71 -0.57 19.25; N14 4.62 -0.61 19.05; Be18 3.09 0.02 18.50; N22 3.17 1.79 18.47; N46 3.20 -0.64 16.72"}, {"state": "Be in the third atomic layer", "formula": "BeGa₇₉N₈₀H₁₆", "forms_relaxed_by_dft": 1, "bonded_neighbours_Å": {"Be34": "N53 1.77, N54 1.78, N38 1.83, N22 1.91"}, "bader_charges_e": {"Be34": 1.73}, "moments_muB": {"cell": 1.0, "N6": 0.26, "N5": 0.21, "N38": 0.18}, "gap_eV": {"r²SCAN+rVV10": 0.12, "HSE06-D3(BJ)": 0.65}, "band_edges_from_the_vacuum_eV": {"r²SCAN+rVV10": {"highest_filled": -5.83, "lowest_empty": -5.71}, "HSE06-D3(BJ)": {"highest_filled": -6.15, "lowest_empty": -5.51}}, "dipole_e_Å": 0.26, "positions_Å": "N22 3.17 1.90 18.35; Be34 3.18 2.56 16.55; N38 3.18 4.38 16.64; N53 1.69 1.97 15.78; N54 4.66 1.97 15.78"}, {"state": "Be in the fourth atomic layer", "formula": "BeGa₇₉N₈₀H₁₆", "forms_relaxed_by_dft": 1, "bonded_neighbours_Å": {"Be50": "N47 1.80, N46 1.80, N54 1.81, N78 1.84"}, "bader_charges_e": {"Be50": 1.73}, "moments_muB": {"cell": 1.0, "N14": 0.34, "N46": 0.12, "N47": 0.12}, "gap_eV": {"r²SCAN+rVV10": 0.14, "HSE06-D3(BJ)": 0.67}, "band_edges_from_the_vacuum_eV": {"r²SCAN+rVV10": {"highest_filled": -5.78, "lowest_empty": -5.64}, "HSE06-D3(BJ)": {"highest_filled": -6.03, "lowest_empty": -5.37}}, "dipole_e_Å": 0.33, "positions_Å": "N46 3.29 -0.61 16.56; N47 6.25 -0.61 16.56; Be50 4.77 0.00 15.74; N54 4.77 1.81 15.72; N78 4.77 -0.63 14.01"}, {"state": "Be in the sixth atomic layer", "formula": "BeGa₇₉N₈₀H₁₆", "forms_relaxed_by_dft": 2, "bonded_neighbours_Å": {"Be82": "N86 1.81, N77 1.81, N78 1.81, N110 1.84"}, "bader_charges_e": {"Be82": 1.73}, "moments_muB": {"cell": 0.98}, "gap_eV": {"r²SCAN+rVV10": 0.07, "HSE06-D3(BJ)": 0.21}, "band_edges_from_the_vacuum_eV": {"HSE06-D3(BJ)": {"highest_filled": -6.17, "lowest_empty": -5.96}}, "dipole_e_Å": 0.28, "positions_Å": "N77 1.69 -0.62 13.82; N78 4.66 -0.62 13.82; Be82 3.18 -0.01 12.98; N86 3.18 1.80 12.96; N110 3.18 -0.62 11.25"}]}, "notes_on_the_results": {"doubts": ["In the deep reference the dopant's carrier is spread out, while with the dopant in some shallower sites it's trapped on one other atom. Those values include that trapping, which a hybrid tends to favour.", "In at least one state a carrier lies partly on the slab's held underside, so the energies may differ from a thick crystal's."]}, "run_times": ["r²SCAN+rVV10 relaxation in our DFT code, with the learned potential PET-MAD choosing the steps, 6 runs (176 atoms): 392 to 1,267 s each on 32 vCPUs (Intel Xeon).", "r²SCAN+rVV10 single point in our DFT code, with a search for lower electronic states, 6 runs (176 atoms): 171 to 856 s each on 32 vCPUs (AMD EPYC, AMD EPYC 9755, Intel Xeon).", "rev-vdW-DF2 single point in our DFT code, with a search for lower electronic states, 5 runs (176 atoms): 214 to 772 s each on 32 vCPUs (AMD EPYC 9755, Intel Xeon).", "RPBE single point in our DFT code, with a search for lower electronic states, 5 runs (176 atoms): 204 to 236 s each on 32 vCPUs (AMD EPYC 9755, Intel Xeon).", "HSE06-D3(BJ) single point in our DFT code, with a search for lower electronic states, 5 runs (176 atoms): 1,491 to 6,222 s each on 32 vCPUs (AMD EPYC 9755, Intel Xeon)."]}